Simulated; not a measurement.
{"formula": "BaSr2CaCu", "space_group": "P4/mmm", "property": "plasma frequency and Fermi velocity", "method": {"name": "r²SCAN", "program": "The DFT code and BoltzTraP2 26.3.1", "known_error": "In our tests on 28 metals, its plasma frequencies missed the measured ones by 13% in the median and were mostly too high, most of all in the magnets Fe and FeSn, at 1.7 and 2.6 times the measured."}, "notes": ["BoltzTraP2 interpolated the bands from 245 irreducible k-points. The sums over the Fermi surface are at 300 K, without spin–orbit coupling. The plasma frequency is Drude's, unscreened. All electrons are taken to have one mean free path λ, which isn't calculated. Correlations that make electrons heavier are left out."], "values": {"plasma_frequency_eV": 2.6, "rms_fermi_velocity_1e5_m_per_s": 3.61, "resistivity_times_mean_free_path_1e-16_ohm_m2": 29.8, "lowest_plasma_frequency_eV": 2.49, "highest_plasma_frequency_eV": 2.81, "resistivity_times_mean_free_path_along_best_axis_1e-16_ohm_m2": 27.1, "resistivity_times_mean_free_path_along_worst_axis_1e-16_ohm_m2": 31.3}, "structure": {"cell": {"a": 6.182, "c": 5.894}, "sites": [["Ba", "1a", 0, 0, 0], ["Sr", "2e", 0, 0.5, 0.5], ["Ca", "1c", 0.5, 0.5, 0], ["Cu", "1d", 0.5, 0.5, 0.5]], "relaxed_in": "r²SCAN", "starting_structure": "a calculated one from the Alexandria database"}, "ground_state": {"method": "r²SCAN", "program": "dft", "energy_above_hull_meV_per_atom": 67, "magnetic_order": "none"}, "notes_on_the_results": {"notes": ["The plasma frequency is 2.49 eV in the ab plane and 2.81 along c, with a root mean square of 2.60. On their own k-mesh, these sums have 0.89 states per eV and atom at the Fermi level.", "The resistivity times λ is 31.3 × 10⁻¹⁶ Ω m² in the ab plane and 27.1 along c, with a harmonic mean of 29.8."]}, "run_times": {"this_property": ["r²SCAN single point with band energies, 2 runs (5 atoms, 200 k-points): 13 s (bands at 45 k-points) and 15 s (bands at 100 k-points) on 4 vCPUs (AMD EPYC).", "r²SCAN single point with band energies, 3 runs (5 atoms, 200 k-points): from 9 s to 13 s (both of those: bands at 320 k-points) on 16 vCPUs (AMD EPYC), summing to 32 s.", "BoltzTraP2, band interpolation and Boltzmann transport, 3 runs (5 atoms, 5 bands): from 2 s (100 irreducible k-points) to 3 s (245 irreducible k-points) on 4 vCPUs (Intel Xeon), summing to 8 s.", "Together these used 11 vCPU-minutes."]}}